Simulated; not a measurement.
{"molecule": "SnMeBr", "what": "The cross section and rate for the ionisation of bromo(methyl)tin by electrons, with its polarisability, in the gas", "formula": "CH3BrSn", "ligands": {"Me": "methyl"}, "about": "Each species is calculated as one molecule in vacuum, in its lowest form found. Molecules are chosen to fill series, and some have never been made.", "series": ["The ions of MMeBr, in the gas", "The ions of SnBrX, in the gas", "The ions of SnMeX, in the gas", "The ions of SnMeₙBr, in the gas", "The ions of SnMe₂₋ₙBrₙ, in the gas", "The ions of SnMeBrₙ, in the gas"], "method": {"structure": "The lowest form found of the neutral, a singlet, from starts that the learned potential OrbMol-v2 proposed. It was relaxed in ωB97X-D3(BJ), in PySCF.", "cross_section": "The binary-encounter-Bethe (BEB) model of Kim and Rudd (Phys. Rev. A 50, 3954), a formula with no fitted constant, on the binding and kinetic energies of Hartree–Fock orbitals from PySCF 2.15.1. Those are in def2-TZVP. The level with the largest share (93%) of the orbital that ωB97X-D3(BJ)'s ion lacks is moved to ωB97M-V's vertical ionisation energy, as is any that lies above that, and the others keep Hartree–Fock's energies, which are often too deep. The rates depend strongly on those levels, so they're rougher than the peak. It's the total over all the ions that a collision gives, but leaves out excitation followed by autoionisation. Orbitals of like energies are listed together. Atoms beyond Ne have that basis uncontracted, and SBKJC core potentials, after Huo and Kim (Chem. Phys. Lett. 319, 576). Ionisation from those cores is left out.", "on_G₀W₀'s_levels": "The same sum, on ωB97X-D3(BJ)'s orbitals in that basis, with their binding energies from PySCF's G₀W₀ (density-fitted, by analytic continuation), and with no level moved. Each estimates a band of the photoelectron spectrum, without spin–orbit coupling, though beyond about 20 eV a real band often breaks up into satellites. Levels that DFT puts deeper than 40 eV only keep DFT's energies, and are marked so. A level's make-up is Löwdin's, in the free atoms' orbitals.", "dipole_and_polarisability": "ωB97M-V without its VV10 term, in PySCF, with all electrons in x2c-TZVPPall and diffuse functions. The polarisability is the electronic part alone, from the dipole in small static fields."}, "checks_against_measurements": ["On 13 measured peak cross sections of main-group molecules (etchants, CO2 and halides of Si, Ga, Ge and Sn), BEB on Hartree–Fock's levels is off by a mean of 1.54 Å² (20.6%), and it misses the limits that were set beforehand (20% in values, 50% in their differences, and 85% of those with the right sign). Its mean signed error is -9.8%, and its largest is 3.71 Å². Its differences between related molecules are 38% off, and 10 of the 11 that are clearly not zero have the right sign. On those 13, BEB on G₀W₀'s levels is off by 22.7%, and misses the limits too. On 7 more (alcohols, oxides of nitrogen and C2H2), which are too few to judge, the two are off by 12.5% and 20.6%, or 16.1% and 19.5% with a rough value for SiMe4.", "The rates, and the cross sections away from the peak, aren't checked.", "On 240 measured photoelectron bands up to 20 eV, of 50 small closed-shell molecules with no metal (matched in order), G₀W₀ is off by a mean of 0.24 eV (1.6%) and at most 1.0 eV, which passes the limit of 3% that was set beforehand. On 58 measured first bands of closed shells, many with heavy atoms, G₀W₀ is off by a mean of 0.15 eV (1.3%) and at most 0.5 eV, which passes the limit of 3% that was set beforehand. Radicals' aren't checked.", "On 16 measured polarisabilities (of hydrides, halides, three metallocenes and OsO4), ωB97M-V is off by a mean of 0.31 Å³ (3.6%), which passes the limit of 6% that was set beforehand, as do its trends. It had no case like this one, so this counts as unchecked."], "vertical_ionisation_energy_eV": {"ωB97M-V": 8.71, "PBE0-D3(BJ)": 8.57, "r²SCAN-D4": 8.5, "B2GP-PLYP-D3(BJ)": 8.67, "CCSD(T)": 8.76}, "Hartree–Fock_orbitals_[binding_eV,kinetic_eV,electrons]": [[8.7, 16.6, 2, "moved to the ionisation energy"], [11.0, 17.2, 4], [11.6, 18.9, 2], [15.2, 24.8, 4], [16.0, 13.3, 2], [25.4, 31.5, 2], [27.2, 13.0, 2], [305.1, 435.9, 2]], "BEB_cross_section_Å²": {"10 eV": 0.344, "12 eV": 1.21, "15 eV": 3.04, "20 eV": 6.0, "30 eV": 9.39, "50 eV": 11.5, "70 eV": 11.4, "100 eV": 10.6, "200 eV": 7.8, "500 eV": 4.32, "1000 eV": 2.56}, "its_peak": {"eV": 58, "Å²": 11.6}, "BEB_rate_coefficient_for_Maxwellian_electrons_m³_per_s": {"kT = 2 eV": {"value": 6.1e-16, "with_the_methods'_highest_and_lowest_ionisation_energies": [6e-16, 6.7e-16]}, "kT = 3 eV": {"value": 4.1e-15, "with_the_methods'_highest_and_lowest_ionisation_energies": [4.1e-15, 4.4e-15]}, "kT = 5 eV": {"value": 2.3e-14, "with_the_methods'_highest_and_lowest_ionisation_energies": [2.2e-14, 2.3e-14]}, "kT = 10 eV": {"value": 9.9e-14, "with_the_methods'_highest_and_lowest_ionisation_energies": [9.9e-14, 1e-13]}}, "on_G₀W₀'s_levels": {"G₀W₀_levels_[binding_eV,kinetic_eV,electrons,make-up]": [[8.8, 18.5, 2, "29% Sn 5p, 23% C 2p"], [10.5, 17.1, 4, "88% Br 4p"], [11.1, 19.1, 2, "56% Br 4p, 25% C 2p"], [14.2, 25.2, 4, "58% C 2p, 36% H 1s"], [15.0, 12.9, 2, "52% Sn 5s, 21% C 2p"], [22.2, 32.1, 2, "51% C 2s, 38% H 1s"], [23.3, 13.0, 2, "87% Br 4s"], [279.2, 435.5, 2, "99% C 1s", "DFT's"]], "BEB_cross_section_Å²": {"10 eV": 0.307, "12 eV": 1.42, "15 eV": 3.44, "20 eV": 6.66, "30 eV": 10.3, "50 eV": 12.5, "70 eV": 12.4, "100 eV": 11.4, "200 eV": 8.35, "500 eV": 4.61, "1000 eV": 2.72}, "its_peak": {"eV": 57, "Å²": 12.5}, "BEB_rate_coefficient_for_Maxwellian_electrons_m³_per_s": {"kT = 2 eV": 6.7e-16, "kT = 3 eV": 4.6e-15, "kT = 5 eV": 2.5e-14, "kT = 10 eV": 1.1e-13}, "agreement": "Its first level, at 8.77 eV, is 1% above ωB97M-V's vertical ionisation energy. Its peak is 8% above that on Hartree–Fock's levels, and its rate at kT = 3 eV is 11% above theirs."}, "in_ωB97M-V": {"dipole_moment_D": 2.86, "mean_polarisability_Å³": 12.0}, "atoms_in_ωB97X-D3(BJ)_Å": "Sn 0.000 0.000 0.000; C 1.393 1.656 -0.027; H 1.596 1.937 -1.064; H 1.015 2.525 0.517; H 2.340 1.336 0.415; Br 1.493 -1.491 -1.358", "run_times": ["ωB97X-D3(BJ) relaxations of a neutral species, with its vibrations, and its single points in four functionals and with spin–orbit coupling, and its ions at that structure, its Hartree–Fock orbitals and its dipole in small fields, in PySCF (6 atoms): 343 s on 4 vCPUs (Intel Xeon).", "ωB97X-D3(BJ) single points of a neutral and its cation, with the neutral's Hartree–Fock orbitals and G0W0 levels, in PySCF (6 atoms): 40 s on 4 vCPUs (Intel Xeon)."]}